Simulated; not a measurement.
{"formula": "Pd3Bi2Se2", "space_group": "I2_13", "property": "optical response and colour of a metal", "method": {"name": "r²SCAN", "program": "dft", "known_error": "In our tests on 21 metals, its reflectance near 633 nm missed the measured one by 4 percentage points in the median, but by 19 to 28 in copper, TiN and AuAl₂, and in an earlier test by 38 in VN."}, "notes": ["The spectrum is that of independent particles, without local fields or spin–orbit coupling. The free electrons' damping isn't calculated, but taken as 0.1 eV. The transitions between bands are smeared by 0.1 eV, and their lifetimes, which would smooth peaks and dips, are left out.", "A reflectance is a flat surface's at normal incidence, and the colour is that of its mirror reflection in daylight. They and ε are means over polarisations. The film is free-standing and has that mean ε, and the sunlight is AM1.5G. The sphere is far smaller than the wavelength, and a value for a range is a mean over photon energy. The dip is the lowest clear local minimum from 390 to 750 nm, and its place is only rough.", "The lowest plasmon is taken as the first energy at which ε₁ rises through zero with an ε₂ under 2, or under 5 if that zero is sharp. The strongest peak of energy loss can lie far higher. Over 8 eV ε₁ often grazes zero, so the plasmon can be many eV wide, and another zero could have counted. Its energy hasn't been tested against measurement."], "values": {"unscreened_plasma_energy_of_free_electrons_eV": 3.5, "lowest_plasmon_eV": 12.6, "interband_onset_eV": null, "reflectance_percent": {"450 nm": 52, "550 nm": 48, "633 nm": 51, "650 nm": 52}, "permittivity_at_633_nm": {"ε1": 0.32, "ε2": 18}, "dip_in_reflectance": {"wavelength_nm": 540, "reflectance_percent": 48}, "interband_ε2": {"0.5 eV": 48, "0.75 eV": 47, "1 eV": 40, "1.25 eV": 28, "1.5 eV": 21, "2 eV": 17, "3 eV": 14, "5 eV": 6.6}, "colour_CIELAB": {"L*": 76, "a*": 2, "b*": -2, "C*": 3}, "sunlight_absorbed_by_an_opaque_piece_percent": 43, "daylight_through_a_10_nm_film_percent": 26, "absorption_of_a_small_sphere_in_water_um2_per_um3": {"400 to 700 nm": 15, "700 to 1350 nm": 5.7}, "mean_interband_ε2_from_800_to_2500_nm": 36}, "structure": {"cell": {"a": 8.517}, "sites": [["Pd", "12b", 0.2835, 0, 0.25], ["Bi", "8a", 0.015, 0.015, 0.015], ["Se", "8a", 0.2858, 0.2858, 0.2858]], "relaxed_in": "r²SCAN", "starting_structure": "a calculated one from the Alexandria database"}, "ground_state": {"method": "r²SCAN", "program": "dft", "energy_above_hull_meV_per_atom": 4, "magnetic_order": "none"}, "notes_on_the_results": {"notes": ["The mean ε₁ first rises through zero at 0.61 eV, but with an ε₂ of 44 that is too damped to count as a plasmon. The lowest zero that is sharp, or has little loss, is the plasmon at 12.60 eV.", "Up to 8 eV, the mean ε₂ of the transitions between bands has a local peak of 53 at 0.8 eV. It is already over 1 at 0.3 eV, the lowest energy that is looked at, so no onset is given. A clear window, in which it stays under 1 just above the plasmon, is looked for only where the plasmon lies under 5 eV.", "The absorption of a small sphere of it in water has no strong, clear peak between 0.5 and 5 eV, but rises to 74 μm² per μm³ by 5 eV. The sphere's plasmon needs ε₁ near −3.5 and a small ε₂."]}, "run_times": {"this_property": ["r²SCAN single point with independent-particle optics (14 atoms, 6×6×6 k-mesh, 235 bands, k·p interpolation between the k-points): 2.9 min on 4 vCPUs (Intel Xeon)."]}}